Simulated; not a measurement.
{"series": "an adatom's exchange into the top layer, as the face changes (dopant: Si; its sublattice: cation sites; crystal: AlN; cover: none)", "what_changes": "the face", "about": "These values are gathered from the members' own records, and the series may have further members that aren't given here. A pair of members is compared in the methods that have both. The methods disagree on it if two put it in opposite orders, each by more than any stated margin, and it's otherwise too close to tell if one is within that margin. Signs are counted likewise. A percentage is null where the mean size is within the margin. Agreement between methods doesn't show that they're right.", "quantities": [{"quantity": "the barrier from the lowest earlier minimum on the surface to the saddle, in eV", "methods_and_checks": ["Plane-wave PAW DFT on slabs in the DFT code, with no zero-point terms. A learned potential proposed the structures, r²SCAN+rVV10 converged them, and any other method is a single point on those. This sort of step hasn't been checked against measurements. Where 17 of our saddles' energies from the gas were set against experiments, mostly for small molecules on silicon and metals, r²SCAN+rVV10 was off by 0.38 eV on average (70% of their mean size), and too low in 16. On the same structures the error was 0.30 eV (55%) in rev-vdW-DF2, 0.28 eV (51%) in RPBE. RPBE has no dispersion term, so can put a state that dispersion binds, as it does a large adsorbed molecule, far too high. The methods' agreement is therefore also counted without it."], "members": [{"member": "(10-10)", "r²SCAN+rVV10": 1.59, "HSE06-D3(BJ)": 1.64, "rev-vdW-DF2": 1.52, "RPBE": 1.58}, {"member": "(11-20)", "note": "Its own record lists a doubt. The program warned of one of its states in rev-vdW-DF2 and RPBE.", "r²SCAN+rVV10": 1.58, "HSE06-D3(BJ)": 1.7, "rev-vdW-DF2": 1.63, "RPBE": 1.58}], "agreement": {"margin": 0.03, "all methods but RPBE": {"on_each_member's_sign": {"agree": 2, "disagree": 0}, "on_each_pair's_order": {"agree": 0, "disagree": 0, "too_close_to_tell": 1}}, "all methods": {"on_each_member's_sign": {"agree": 2, "disagree": 0}, "on_each_pair's_order": {"agree": 0, "disagree": 0, "too_close_to_tell": 1}}, "HSE06-D3(BJ) against r²SCAN+rVV10": {"on_each_member's_sign": {"agree": 2, "disagree": 0}, "on_each_pair's_order": {"agree": 0, "disagree": 0, "too_close_to_tell": 1}, "mean_difference": 0.085, "mean_absolute_difference_as_percent_of_the_mean_size": 5.4, "mean_absolute_difference_in_changes_between_members_as_percent_of_their_mean_size": null}, "rev-vdW-DF2 against r²SCAN+rVV10": {"on_each_member's_sign": {"agree": 2, "disagree": 0}, "on_each_pair's_order": {"agree": 0, "disagree": 0, "too_close_to_tell": 1}, "mean_difference": -0.01, "mean_absolute_difference_as_percent_of_the_mean_size": 3.8, "mean_absolute_difference_in_changes_between_members_as_percent_of_their_mean_size": null}, "RPBE against r²SCAN+rVV10": {"on_each_member's_sign": {"agree": 2, "disagree": 0}, "on_each_pair's_order": {"agree": 0, "disagree": 0, "too_close_to_tell": 1}, "mean_difference": -0.005, "mean_absolute_difference_as_percent_of_the_mean_size": 0.3, "mean_absolute_difference_in_changes_between_members_as_percent_of_their_mean_size": null}}}, {"quantity": "the largest rise on the whole way from the reactants to the products, any desorption included, in eV", "methods_and_checks": ["Plane-wave PAW DFT on slabs in the DFT code, with no zero-point terms. A learned potential proposed the structures, r²SCAN+rVV10 converged them, and any other method is a single point on those. This sort of step hasn't been checked against measurements. Where 17 of our saddles' energies from the gas were set against experiments, mostly for small molecules on silicon and metals, r²SCAN+rVV10 was off by 0.38 eV on average (70% of their mean size), and too low in 16. On the same structures the error was 0.30 eV (55%) in rev-vdW-DF2, 0.28 eV (51%) in RPBE. RPBE has no dispersion term, so can put a state that dispersion binds, as it does a large adsorbed molecule, far too high. The methods' agreement is therefore also counted without it."], "members": [{"member": "(10-10)", "r²SCAN+rVV10": 1.59, "HSE06-D3(BJ)": 1.64, "rev-vdW-DF2": 1.52, "RPBE": 1.58}, {"member": "(11-20)", "note": "Its own record lists a doubt. The program warned of one of its states in rev-vdW-DF2 and RPBE.", "r²SCAN+rVV10": 1.58, "HSE06-D3(BJ)": 1.7, "rev-vdW-DF2": 1.63, "RPBE": 1.58}], "agreement": {"margin": 0.03, "all methods but RPBE": {"on_each_member's_sign": {"agree": 2, "disagree": 0}, "on_each_pair's_order": {"agree": 0, "disagree": 0, "too_close_to_tell": 1}}, "all methods": {"on_each_member's_sign": {"agree": 2, "disagree": 0}, "on_each_pair's_order": {"agree": 0, "disagree": 0, "too_close_to_tell": 1}}, "HSE06-D3(BJ) against r²SCAN+rVV10": {"on_each_member's_sign": {"agree": 2, "disagree": 0}, "on_each_pair's_order": {"agree": 0, "disagree": 0, "too_close_to_tell": 1}, "mean_difference": 0.085, "mean_absolute_difference_as_percent_of_the_mean_size": 5.4, "mean_absolute_difference_in_changes_between_members_as_percent_of_their_mean_size": null}, "rev-vdW-DF2 against r²SCAN+rVV10": {"on_each_member's_sign": {"agree": 2, "disagree": 0}, "on_each_pair's_order": {"agree": 0, "disagree": 0, "too_close_to_tell": 1}, "mean_difference": -0.01, "mean_absolute_difference_as_percent_of_the_mean_size": 3.8, "mean_absolute_difference_in_changes_between_members_as_percent_of_their_mean_size": null}, "RPBE against r²SCAN+rVV10": {"on_each_member's_sign": {"agree": 2, "disagree": 0}, "on_each_pair's_order": {"agree": 0, "disagree": 0, "too_close_to_tell": 1}, "mean_difference": -0.005, "mean_absolute_difference_as_percent_of_the_mean_size": 0.3, "mean_absolute_difference_in_changes_between_members_as_percent_of_their_mean_size": null}}}, {"quantity": "the reaction energy, in eV", "methods_and_checks": ["Plane-wave PAW DFT on slabs in the DFT code, with no zero-point terms. A learned potential proposed the structures, r²SCAN+rVV10 converged them, and any other method is a single point on those. This sort of step hasn't been checked against measurements. Where 17 of our saddles' energies from the gas were set against experiments, mostly for small molecules on silicon and metals, r²SCAN+rVV10 was off by 0.38 eV on average (70% of their mean size), and too low in 16. On the same structures the error was 0.30 eV (55%) in rev-vdW-DF2, 0.28 eV (51%) in RPBE. RPBE has no dispersion term, so can put a state that dispersion binds, as it does a large adsorbed molecule, far too high. The methods' agreement is therefore also counted without it."], "members": [{"member": "(10-10)", "r²SCAN+rVV10": 0.05, "HSE06-D3(BJ)": 0.12, "rev-vdW-DF2": 0.07, "RPBE": 0.15}, {"member": "(11-20)", "note": "Its own record lists a doubt. ", "r²SCAN+rVV10": -0.38, "HSE06-D3(BJ)": -0.46, "rev-vdW-DF2": -0.38, "RPBE": -0.36}], "agreement": {"margin": 0.03, "all methods but RPBE": {"on_each_member's_sign": {"agree": 2, "disagree": 0}, "on_each_pair's_order": {"agree": 1, "disagree": 0}}, "all methods": {"on_each_member's_sign": {"agree": 2, "disagree": 0}, "on_each_pair's_order": {"agree": 1, "disagree": 0}}, "HSE06-D3(BJ) against r²SCAN+rVV10": {"on_each_member's_sign": {"agree": 2, "disagree": 0}, "on_each_pair's_order": {"agree": 1, "disagree": 0}, "mean_difference": -0.005, "mean_absolute_difference_as_percent_of_the_mean_size": 34.9, "mean_absolute_difference_in_changes_between_members_as_percent_of_their_mean_size": 34.9}, "rev-vdW-DF2 against r²SCAN+rVV10": {"on_each_member's_sign": {"agree": 2, "disagree": 0}, "on_each_pair's_order": {"agree": 1, "disagree": 0}, "mean_difference": 0.01, "mean_absolute_difference_as_percent_of_the_mean_size": 4.7, "mean_absolute_difference_in_changes_between_members_as_percent_of_their_mean_size": 4.7}, "RPBE against r²SCAN+rVV10": {"on_each_member's_sign": {"agree": 2, "disagree": 0}, "on_each_pair's_order": {"agree": 1, "disagree": 0}, "mean_difference": 0.06, "mean_absolute_difference_as_percent_of_the_mean_size": 27.9, "mean_absolute_difference_in_changes_between_members_as_percent_of_their_mean_size": 18.6}}}]}